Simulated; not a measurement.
{"formula": "V2FePt", "space_group": "P4/mmm", "property": "altermagnetism and spin splitting", "method": {"name": "r²SCAN", "program": "dft", "known_error": "Its classing of a given order agreed with a second analysis for all 137 antiferromagnets in our tests, so it is as sure as the calculated order and structure."}, "notes": ["In the calculated order, spins are opposed in all of the Fe–Fe pairs at 2.72 Å and in none at 3.85 Å. The real crystal's pattern can be another.", "The values leave out spin–orbit coupling.", "The remaining notes are on the crystal's structure and ground state.", "r²SCAN puts the magnetic metals Cr, Fe and Co too low in energy beside many of their compounds, so one that has been made can seem unstable, most of all where that element is among its competing phases.", "r²SCAN can give a metal moments that are too large, or that the real one lacks, and can choose the wrong order."], "values": {"is_altermagnet": false, "largest_spin_moment_within_a_sphere_μB": 1.62}, "structure": {"cell": {"a": 2.722, "c": 7.013}, "sites": [["V", "2g", 0, 0, 0.2235], ["Fe", "1c", 0.5, 0.5, 0], ["Pt", "1d", 0.5, 0.5, 0.5]], "relaxed_in": "r²SCAN", "starting_structure": "a calculated one from the Alexandria database"}, "ground_state": {"method": "r²SCAN", "program": "dft", "energy_above_hull_meV_per_atom": 185, "magnetic_order": "antiferromagnetic"}, "notes_on_the_results": {"notes": ["It isn't an altermagnet, since a translation takes one spin's atoms to the other's, which makes the two spins' bands the same at every k-point. None of the orders that were searched is one."]}}